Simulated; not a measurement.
{"formula": "ZrPd", "space_group": "Cmcm", "property": "relaxed structure and ground state", "method": {"name": "PBE", "program": "VASP 6.6.1", "in_general": "The crystal is relaxed with density functional theory in VASP, a plane-wave PAW code, using PBE, a GGA functional, with spin. DFT starts from a learned potential's guess (PET-MAD or PET-OMat) where that lies near the starting structure, and from the starting structure too where the guess goes far. A few collinear magnetic orders are tried wherever a moment survives, and the relaxation keeps the starting symmetry unless such an order lowers it. All this is at 0 K, for perfectly ordered crystals, without zero-point energy, spin–orbit coupling, a Hubbard U or long-range dispersion forces. VASP gives the energies, forces and stresses, and our own optimiser moves the atoms and the cell, with the stress corrected for the finite cutoff."}, "values": {"volume_Å3_per_atom": 19.26, "density_g_per_cm3": 8.52, "formation_energy_eV_per_atom": -0.661, "band_gap_eV": 0.0, "magnetic_order": "none"}, "structure": {"cell": {"a": 3.373, "b": 10.419, "c": 4.384}, "sites": [["Zr", "4c", 0, 0.1419, 0.25], ["Pd", "4c", 0, 0.4116, 0.25]], "relaxed_in": "PBE", "starting_structure": "a calculated one from the Materials Project", "before_relaxation": {"space_group": "Cmcm", "cell": {"a": 3.377, "b": 10.417, "c": 4.333}, "sites": [["Zr", "4c", 0, 0.1408, 0.25], ["Pd", "4c", 0, 0.4108, 0.25]]}}, "notes_on_the_results": {"notes": ["Relaxed ZrPd: space group Cmcm, 4 atoms in the primitive cell, 19.26 Å³ per atom, 8.52 g/cm³", "Neighbours: Zr has 7 Pd (1 at 2.81, 4 at 2.82 and 2 at 2.93 Å) and 6 Zr (2 at 3.37 and 4 at 3.57 Å). Pd has 7 Zr (1 at 2.81, 4 at 2.82 and 2 at 2.93 Å) and 2 Pd at 2.86 Å.", "Formation energy: −0.661 eV per atom, from hcp Zr (space group P6_3/mmc) and fcc Pd (space group Fm-3m, ferromagnetic in PBE, unlike the real metal).", "Magnetism: no moments. No lower state came from starting with parallel spins.", "Band gap (PBE): none, so it is a metal. The density of states at the Fermi level, averaged over about 0.1 eV, is 0.71 per eV per atom."]}, "run_times": {"this_calculation": ["VASP, PBE single point, 3 runs (4 atoms, light settings): from 19 s (72 k-points, spin-polarised) to 40 s (320 k-points, spin-polarised) on 16 vCPUs (AMD EPYC), summing to 86 s.", "The learned potential PET-OMat, finite-difference Hessian to precondition DFT's relaxation, 2 runs (4 atoms): 7 to 8 s each on 4 vCPUs (Intel Xeon).", "VASP, PBE relaxation, 2 runs (4 atoms): 67 s (270 k-points, 4 steps) and 2.6 min (1,440 k-points, 3 steps) on 16 vCPUs.", "VASP, PBE single point with band energies (4 atoms, 576 k-points, bands at 256 k-points): 61 s on 16 vCPUs (Intel Xeon).", "Together these used 1.7 vCPU-hours."]}}